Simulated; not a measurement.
{"formula": "CaCr2(PO4)2", "space_group": "P-1", "property": "dielectric response", "method": {"name": "r²SCAN+U (U = 1 eV on Cr) finite displacements for the vibrations and the Born charges, by forces and Berry phases, and HSE06 perturbation theory for the electronic permittivity, at 0 K, in its magnetic order", "program": "dft", "known_error": "In our tests of this method on magnetic insulators in which HSE06 gave a value, most of them with a U, the electronic permittivity was typically 5% from the measured one (12 crystals, whose mean errors reached 10%), and the static one typically 7% (15, many measured at room temperature, whose mean errors reached 21%)."}, "notes": ["Perturbation theory here doesn't take r²SCAN with spin, so the electronic permittivity is HSE06's, on the same structure.", "The indices and the reflectance, at normal incidence, hold well below the gap and above the vibrations, and the polarisability is by Clausius and Mossotti's relation. A single permittivity is a mean over directions, and the single index and the reflectance follow from the mean electronic permittivity. The principal indices are listed lowest first, and the birefringence is their spread.", "Tensors have x along a and y in the plane of a and b, and a Born tensor is that of the atom at its site's listed position, with a row for each direction of the field. An element's sites are numbered in the structure's order.", "The listed frequencies are harmonic, at Γ and transverse, with each degenerate set given once. Stability away from Γ wasn't calculated.", "The remaining notes are on the crystal's structure and ground state.", "In our tests on oxides, the gap in r²SCAN with a U missed measured ones by 0.5 eV on average, and was about as often too wide as too narrow.", "r²SCAN+U can choose the wrong magnetic order, or give one to a crystal that really has none.", "With a U, an order of the d orbitals can distort a crystal far more than it really does."], "structure": {"cell": {"a": 5, "b": 9.129, "c": 14.685, "alpha": 90.59, "beta": 97.26, "gamma": 105.33}, "sites": [["Ca", "2i", 0.1692, 0.3379, 0.1369], ["Ca", "2i", 0.277, 0.8296, 0.6355], ["Cr", "1a", 0, 0, 0], ["Cr", "1g", 0, 0.5, 0.5], ["Cr", "2i", 0.3904, 0.2316, 0.5354], ["Cr", "2i", 0.3942, 0.7388, 0.0394], ["Cr", "2i", 0.4268, 0.7438, 0.2441], ["P", "2i", 0.1287, 0.9224, 0.3925], ["P", "2i", 0.2054, 0.4381, 0.8904], ["P", "2i", 0.3985, 0.4372, 0.3657], ["P", "2i", 0.4262, 0.9302, 0.8682], ["O", "2i", 0.0227, 0.5591, 0.1876], ["O", "2i", 0.0939, 0.3372, 0.9678], ["O", "2i", 0.1021, 0.3948, 0.3941], ["O", "2i", 0.1661, 0.8145, 0.4698], ["O", "2i", 0.187, 0.0814, 0.6238], ["O", "2i", 0.2388, 0.8819, 0.3062], ["O", "2i", 0.24, 0.8385, 0.7875], ["O", "2i", 0.2623, 0.8915, 0.9535], ["O", "2i", 0.2896, 0.0899, 0.4217], ["O", "2i", 0.2899, 0.1061, 0.1065], ["O", "2i", 0.3418, 0.6042, 0.9269], ["O", "2i", 0.4052, 0.6057, 0.552], ["O", "2i", 0.4141, 0.3475, 0.2811], ["O", "2i", 0.4539, 0.3845, 0.8584], ["O", "2i", 0.4824, 0.1031, 0.8564], ["O", "2i", 0.497, 0.6116, 0.3563]], "relaxed_in": "r²SCAN+U (U = 1 eV on Cr)", "starting_structure": "a calculated one from the Materials Project"}, "values": {"static_permittivity": 8.95, "electronic_permittivity": 2.94, "ionic_permittivity": 6.01, "refractive_index": 1.71, "principal_refractive_indices": [1.697, 1.72, 1.724], "birefringence": 0.026, "reflectance_below_the_gap": 0.069, "electronic_polarisability_Å3_per_formula_unit": 15.0, "static_permittivity_tensor": [[11.4, 1.16, 0.67], [1.16, 8.68, -0.04], [0.67, -0.04, 6.8]], "electronic_permittivity_tensor": [[2.96, 0, -0.02], [0, 2.95, 0.03], [-0.02, 0.03, 2.9]], "born_charges_e": [{"site": "Ca1", "mean": 2.54, "tensor": [[2.53, -0.04, -0.08], [0.04, 2.55, 0.11], [0.13, 0.05, 2.55]]}, {"site": "Ca2", "mean": 2.55, "tensor": [[2.41, -0.06, 0.02], [-0.05, 2.56, 0.03], [-0.1, -0.01, 2.67]]}, {"site": "Cr1", "mean": 2.17, "tensor": [[2.86, -0.03, 0.26], [-0.13, 1.89, 0.52], [0.05, 0.49, 1.76]]}, {"site": "Cr2", "mean": 2.17, "tensor": [[2.65, 0.05, -0.26], [0.13, 2.0, 0.49], [-0.07, 0.47, 1.87]]}, {"site": "Cr3", "mean": 2.18, "tensor": [[2.06, 0.32, -0.22], [0.17, 2.33, 0.26], [-0.15, 0.09, 2.16]]}, {"site": "Cr4", "mean": 2.12, "tensor": [[1.91, -0.26, 0.28], [-0.2, 2.25, 0.27], [0.14, 0.1, 2.2]]}, {"site": "Cr5", "mean": 2.39, "tensor": [[2.02, -0.14, -0.21], [-0.19, 2.25, -0.1], [-0.26, 0.19, 2.91]]}, {"site": "P1", "mean": 3.63, "tensor": [[3.82, -0.11, -0.35], [0.2, 3.65, 0.14], [-0.25, 0.19, 3.41]]}, {"site": "P2", "mean": 3.54, "tensor": [[3.82, -0.05, 0.05], [-0.14, 3.66, 0.01], [0.07, 0.06, 3.14]]}, {"site": "P3", "mean": 3.64, "tensor": [[3.46, -0.07, 0.17], [-0.09, 3.74, -0.18], [-0.3, -0.13, 3.7]]}, {"site": "P4", "mean": 3.65, "tensor": [[3.45, 0.09, -0.09], [0.04, 3.92, -0.14], [0.35, -0.01, 3.57]]}, {"site": "O1", "mean": -1.69, "tensor": [[-1.94, -0.06, -0.65], [-0.04, -1.42, -0.12], [-0.63, -0.14, -1.7]]}, {"site": "O2", "mean": -1.82, "tensor": [[-1.96, -0.25, 0.23], [-0.33, -1.73, 0.5], [0.22, 0.49, -1.76]]}, {"site": "O3", "mean": -1.77, "tensor": [[-2.33, -0.2, 0.52], [-0.26, -1.43, -0.08], [0.58, -0.1, -1.54]]}, {"site": "O4", "mean": -1.84, "tensor": [[-1.95, 0.17, -0.09], [0.21, -1.76, 0.51], [-0.18, 0.55, -1.82]]}, {"site": "O5", "mean": -1.79, "tensor": [[-2.5, -0.14, -0.14], [-0.26, -1.55, 0.13], [-0.07, 0.13, -1.33]]}, {"site": "O6", "mean": -1.78, "tensor": [[-1.87, 0.42, 0.88], [0.36, -1.31, -0.45], [0.84, -0.47, -2.16]]}, {"site": "O7", "mean": -1.7, "tensor": [[-1.28, -0.25, -0.1], [-0.31, -1.47, -0.31], [-0.22, -0.38, -2.35]]}, {"site": "O8", "mean": -1.78, "tensor": [[-1.94, 0.14, 0.56], [0.11, -1.56, 0.34], [0.43, 0.25, -1.84]]}, {"site": "O9", "mean": -1.86, "tensor": [[-1.45, -0.23, 0.09], [-0.37, -2.64, -0.7], [0.03, -0.68, -1.49]]}, {"site": "O10", "mean": -1.76, "tensor": [[-2.36, 0.14, -0.49], [0.24, -1.45, -0.09], [-0.54, -0.15, -1.46]]}, {"site": "O11", "mean": -1.85, "tensor": [[-1.41, -0.15, -0.03], [-0.08, -2.59, -0.82], [-0.01, -0.74, -1.56]]}, {"site": "O12", "mean": -1.8, "tensor": [[-1.93, -0.02, -0.65], [-0.01, -1.58, 0.35], [-0.49, 0.3, -1.89]]}, {"site": "O13", "mean": -1.68, "tensor": [[-1.25, 0.19, 0], [0.24, -1.42, -0.28], [0.07, -0.37, -2.38]]}, {"site": "O14", "mean": -1.79, "tensor": [[-2.34, 0.54, 0.4], [0.66, -1.48, -0.06], [0.41, -0.08, -1.55]]}, {"site": "O15", "mean": -1.73, "tensor": [[-0.84, 0.03, 0.09], [0.05, -2.79, 0.11], [0.03, 0.17, -1.57]]}, {"site": "O16", "mean": -1.76, "tensor": [[-0.9, -0.03, -0.2], [0.01, -2.66, 0.05], [-0.1, 0.2, -1.72]]}], "infrared_active_frequencies_cm-1": [52, 70, 83, 92, 100, 106, 110, 117, 124, 127, 137, 140, 148, 154, 165, 171, 179, 184, 188, 192, 197, 200, 206, 215, 223, 233, 240, 249, 258, 266, 270, 279, 296, 303, 307, 316, 326, 339, 369, 376, 388, 392, 412, 427, 433, 438, 449, 471, 532, 534, 536, 550, 559, 563, 574, 583, 593, 600, 611, 619, 632, 636, 919, 924, 940, 942, 961, 974, 990, 994, 1009, 1018, 1061, 1081, 1100, 1120, 1141, 1177], "permittivity_that_each_adds": [0.02, 0.07, 0.33, 0.79, 0.11, 0.06, 0.09, 0.15, 0.13, 0.02, 0.09, 0.16, 0.21, 0.1, 0.26, 0.29, 0.17, 0.28, 0.13, 0.03, 0.05, 0.01, 0.06, 0.01, 0.02, 0.13, 0.04, 0.09, 0.18, 0.07, 0.09, 0.05, 0.1, 0.06, 0.12, 0.05, 0.16, 0.02, 0.09, 0.03, 0.02, 0.03, 0.04, 0.01, 0.01, 0.01, 0.02, 0.01, 0.0, 0.02, 0.02, 0.01, 0.03, 0.02, 0.02, 0.03, 0.02, 0.08, 0.03, 0.02, 0.01, 0.02, 0.05, 0.01, 0.06, 0.03, 0.05, 0.02, 0.04, 0.06, 0.1, 0.03, 0.04, 0.01, 0.02, 0.01, 0.05, 0.01], "other_optical_frequencies_cm-1": [65, 75, 92, 103, 110, 119, 126, 133, 136, 142, 147, 148, 151, 160, 167, 177, 180, 189, 191, 201, 202, 206, 212, 220, 228, 232, 240, 250, 269, 278, 291, 295, 305, 308, 320, 336, 347, 358, 390, 403, 416, 431, 436, 454, 464, 509, 510, 544, 562, 569, 571, 579, 585, 596, 607, 611, 623, 628, 634, 921, 933, 934, 941, 965, 979, 985, 990, 1012, 1020, 1029, 1037, 1100, 1116, 1176, 1185], "highest_polar_longitudinal_frequency_cm-1": 1199}, "ground_state": {"method": "r²SCAN+U", "program": "dft", "energy_above_hull_meV_per_atom": 41, "magnetic_order": "antiferromagnetic"}, "notes_on_the_results": {"notes": ["Of the 6.01 that the ions add to the mean permittivity, 0.79 comes from the vibration at 92 cm⁻¹ (kinetic energy 40% O, 30% Ca and 22% Cr). The lowest vibration that adds 0.1 or more is at 83 cm⁻¹ (46% Cr, 38% O and 10% P), and adds 0.33. The polar vibrations' mean frequency, weighted by what each adds and taken over inverse squares, is 147 cm⁻¹. That leaves out those under 83 cm⁻¹, which together add only 0.09.", "The lowest optical vibration's kinetic energy is 38% O, 30% Cr, 18% P and 14% Ca, and the highest one's 58% O and 41% P.", "The structure's symmetry forbids piezoelectricity.", "For comparison, the crystal was relaxed again and calculated wholly in PBEsol, with a U of 2.8 eV on Cr. Its volume there is 0.1% smaller. Its gap on the k-mesh is then 2.22 eV. That gives a mean electronic permittivity of 3.30 and a static one of 9.89, with the lowest vibration at 50 cm⁻¹. That relaxation, and any run in PBEsol with phonons or Berry phases, count in this record's times, but not in its values.", "The remaining notes are on the crystal's structure and ground state.", "The crystal's relaxation began in space group C2/c with 52 atoms in the primitive cell, and didn't keep that symmetry."]}, "run_times": {"this_property": ["r²SCAN+U finite-difference Γ-point phonons with their ground state (104 atoms, 18 k-points, spin-polarised): 5.8 h on 16 vCPUs (AMD EPYC).", "r²SCAN+U single point with Berry-phase polarisation, 157 runs (104 atoms, 24 k-points, spin-polarised): 1.8 to 11 min each on 16 vCPUs, summing to 11 h.", "HSE06 single point (104 atoms, 4 k-points, spin-polarised): 29 min on 32 vCPUs (AMD EPYC).", "HSE06 DFPT permittivity and Born charges with their ground state (104 atoms, 4 k-points, further k-points of its own for the field's response, spin-polarised): 22 min on 32 vCPUs (AMD EPYC).", "PBEsol+U single point, 3 runs (104 atoms, spin-polarised): from 18 s (8 k-points) to 88 s (40 k-points) on 16 vCPUs, summing to 2.6 min.", "PBEsol+U search for the lowest filling of the orbitals (104 atoms, 4 k-points, spin-polarised, light settings): 40 s on 16 vCPUs (Intel Xeon).", "PBEsol+U relaxation (104 atoms, 8 k-points, spin-polarised, 7 steps): 70 s on 16 vCPUs (Intel Xeon).", "PBEsol+U single point with band energies, 2 runs (104 atoms, 40 k-points, spin-polarised): 2.3 min (bands at 39 k-points) and 2.9 min (bands at 42 k-points) on 16 vCPUs (AMD EPYC).", "PBEsol+U DFPT Γ-point phonons, permittivity and Born charges with their ground state (104 atoms, 18 k-points, further k-points of its own for the field's response, spin-polarised): 3.9 h on 16 vCPUs (Intel Xeon).", "Together these used 369 vCPU-hours."]}}